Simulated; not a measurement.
{"formula": "CuS", "space_group": "P6_3/mmc", "property": "Seebeck coefficient against doping and temperature", "of": {"carriers": "electrons"}, "method": {"name": "Boltzmann equation at a constant relaxation time, on HSE06's bands with spin–orbit coupling, as our own script fitted them to its levels and r²SCAN's", "program": "The DFT code and BoltzTraP2 26.3.1", "known_error": "In our tests on five undoped semimetals at 300 K, it had the wrong sign in two, and missed the measured coefficients by 8 to 79 μV/K, while it gave another, Fe₂VAl, a false gap of about 1 eV. In later tests with the DFT code on ScAs and WSi₂, whose bands overlap by over 1 eV, it had the right signs, and missed their small coefficients by up to 7 μV/K. Our only test on a doped crystal whose bands overlap by over 0.1 eV in r²SCAN was Cu₃SbSe₄, which is really a semiconductor, and there it missed measured coefficients by up to 370 μV/K. Our checks add no k-points between the lines that a note describes, so a value can occasionally be off by several times what they show, above all where many bands cross near an edge, as in a supercell."}, "notes": ["Each mass is that of one parabolic band with as many electrons and the same conductivity or Seebeck coefficient. Those are of the electrons alone, and count the undoped crystal's own among them. The Seebeck mass is null where no such band was found.", "The values without an axis are for grains of all orientations side by side.", "While one sign of carrier conducts, the coefficient depends on how the relaxation time changes with energy, and not on its length. The second set of values has scattering in proportion to the density of states, which in doped crystals missed measurements by more, nearly always falling short, and sometimes had the wrong sign. Among undoped semimetals it had the measured sign in CoSi, NbP, NbAs, TaAs and ScAs, but on r²SCAN's bands not in Fe₂VAl.", "Doping only moves the Fermi level in the static crystal's bands, which is crude at 10²¹ per cm³. Phonon drag and polarons are left out, and whether the crystal can be so doped or so heated isn't calculated.", "The remaining notes are on the crystal's structure and ground state.", "A real form can lie above another if it is made at high pressure or temperature. DFT can also misrank two forms, as r²SCAN puts rutile above anatase, and hcp Co above bcc."], "caution": "Some of these results are doubtful; see the notes after them.", "structure": {"cell": {"a": 3.771, "c": 16.34}, "sites": [["Cu", "2c", "1/3", "2/3", 0.25], ["Cu", "4f", "1/3", "2/3", 0.6071], ["S", "2d", "1/3", "2/3", 0.75], ["S", "4e", 0, 0, 0.0643]], "relaxed_in": "r²SCAN", "starting_structure": "a measured one from the Crystallography Open Database"}, "values": {"net_doping_per_cm3": [1e+18, 1e+19, 1e+20, 1e+21], "seebeck_coefficient_microvolt_per_K": {"300 K": [4, 4, 5, 7], "600 K": [9, 9, 9, 13], "900 K": [15, 15, 15, 19]}, "seebeck_coefficient_with_scattering_by_density_of_states_microvolt_per_K": {"300 K": [-3, -2, -2, 2], "600 K": [-4, -4, -3, 3], "900 K": [-4, -4, -3, 4]}, "seebeck_coefficient_by_axis_microvolt_per_K": {"a": {"300 K": [4, 4, 5, 7], "600 K": [9, 9, 9, 13], "900 K": [15, 15, 15, 20]}, "c": {"300 K": [4, 4, 4, 5], "600 K": [9, 9, 9, 10], "900 K": [16, 16, 16, 16]}}, "conductivity_over_relaxation_time_1e18_per_ohm_m_s": {"300 K": [280, 280, 280, 270], "600 K": [280, 280, 280, 270], "900 K": [280, 280, 270, 260]}, "conductivity_over_relaxation_time_by_axis_1e18_per_ohm_m_s": {"a": {"300 K": [410, 410, 400, 380], "600 K": [400, 400, 400, 380], "900 K": [390, 390, 390, 370]}, "c": {"300 K": [41, 41, 41, 39], "600 K": [41, 41, 41, 39], "900 K": [41, 41, 41, 39]}}, "undoped_seebeck_coefficient_microvolt_per_K": {"300 K": 4, "600 K": 9, "900 K": 15}, "undoped_seebeck_coefficient_with_scattering_by_density_of_states_microvolt_per_K": {"300 K": -3, "600 K": -4, "900 K": -4}, "undoped_seebeck_coefficient_by_axis_microvolt_per_K": {"a": {"300 K": 4, "600 K": 9, "900 K": 15}, "c": {"300 K": 4, "600 K": 9, "900 K": 16}}, "undoped_conductivity_over_relaxation_time_1e18_per_ohm_m_s": {"300 K": 280, "600 K": 280, "900 K": 280}, "undoped_conductivity_over_relaxation_time_by_axis_1e18_per_ohm_m_s": {"a": {"300 K": 410, "600 K": 400, "900 K": 390}, "c": {"300 K": 41, "600 K": 41, "900 K": 41}}, "undoped_carriers_of_each_sign_per_cm3": {"300 K": 6.9e+21, "600 K": 6.9e+21, "900 K": 6.9e+21}, "fermi_level_above_the_conduction_band_bottom_eV": {"300 K": [0.96, 0.96, 0.97, 1.03], "600 K": [0.96, 0.96, 0.97, 1.04], "900 K": [0.97, 0.97, 0.97, 1.04]}, "conductivity_mass_in_electron_masses": {"300 K": [3.7, 3.7, 3.8, 4.0], "600 K": [3.8, 3.8, 3.8, 4.1], "900 K": [3.8, 3.8, 3.8, 4.1]}, "seebeck_mass_in_electron_masses": {"300 K": [null, null, null, null], "600 K": [null, null, null, null], "900 K": [null, null, null, null]}, "overlap_of_these_bands_eV": 2.15}, "ground_state": {"method": "r²SCAN", "program": "dft", "energy_above_hull_meV_per_atom": 8, "magnetic_order": "none"}, "notes_on_the_results": {"notes": ["The bands are r²SCAN's, corrected by a fit to HSE06's own levels at 47 k-points. Near the edges the fit misses a point that is left out of it by about 11 meV, on average.", "The bands have an overlap of 2.15 eV. A narrow gap or an overlap can change much with the method, and these results with it. HSE06 was made self-consistent on a thin k-mesh, which can widen a narrow gap by about 0.05 eV.", "The sums count the calculated bands' states within 1.2 eV of the band edges, with BoltzTraP2's limit on the Fermi function's argument (fd._FD_XMAX) set to 60. For the second set, our script finds the mean squared velocity at each energy in bins of 0.005 meV, on up to eight randomly shifted k-meshes.", "BoltzTraP2 interpolated the bands from 2,047 k-points that symmetry leaves distinct, and misses further points in and around the overlap by about 4 meV. The crystal's lattice planes lie up to 16.3 Å apart, so each k-point near a band edge was put on a line of 12 across the zone, at right angles to those planes. As a check, the sums were repeated with lines of half as many, and with a Fourier series that is smoother from one line to the next, and on a coarser mesh of the interpolated bands, each time with other random shifts. That changes the given tables of Seebeck coefficients and conductivities by 5% or less, with a coefficient's size taken as at least 86 μV/K and at most 500.", "If the real crystal has a gap, even HSE06 may leave it too narrow or closed, since the structure was relaxed without one, which can move the bonds that set it.", "The undoped crystal's own electrons and holes change the coefficient by 10 μV/K or more up to 10²¹ per cm³ at 300 K, up to 10²¹ at 600 K and up to 10²¹ at 900 K, and the second set's often at heavier doping and lower temperature too. Those values, of which some even have their sign reversed, hang on the overlap, and on giving electrons and holes the same relaxation time.", "The undoped values hang on the overlap, and the coefficient above all on the assumption that electrons and holes have the same relaxation time. At 300, 600 and 900 K the two sets disagree even in its sign, so the bands alone don't settle it.", "No doping that was calculated gives the coefficient the carriers' own sign, so they have no power factor.", "The remaining notes are on the crystal's structure and ground state.", "The crystal lies 8 meV per atom above another structure of this formula, one from our own calculations in space group R-3m."]}, "run_times": {"this_property": ["r²SCAN+SOC single point with band energies, 13 runs (12 atoms, 363 k-points): from 14 s (bands at 5 k-points) to 41 s (bands at 83 k-points) on 16 vCPUs (AMD EPYC), summing to 5.7 min.", "Gaussian-process model of a hybrid's correction to the bands, 4 runs: 1 to 2 s each on 4 vCPUs (AMD EPYC), summing to 7 s.", "HSE06+SOC single point with band energies, 4 runs (12 atoms, 25 k-points, light settings): from 1.7 min to 2.0 min (both of those: bands at 12 k-points) on 16 vCPUs (AMD EPYC), summing to 7.3 min.", "r²SCAN+SOC single point with band energies, 14 runs (12 atoms, 363 k-points): from 33 s to 3.4 min (both of those: bands at 98 k-points) on 16 vCPUs (Intel Xeon), summing to 16 min.", "BoltzTraP2, band interpolation and Boltzmann transport, 4 runs (12 atoms, 18 bands): from 96 s to 3.3 min (both of those: 2,047 irreducible k-points) on 4 vCPUs, summing to 9.8 min.", "Together these used 8.5 vCPU-hours."]}}